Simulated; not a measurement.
{"formula": "La2RhIr3Sn4", "space_group": "P-4m2", "property": "plasma frequency and Fermi velocity", "method": {"name": "r²SCAN", "program": "The DFT code and BoltzTraP2 26.3.1", "known_error": "In our tests on 28 metals, its plasma frequencies missed the measured ones by 13% in the median and were mostly too high, most of all in the magnets Fe and FeSn, at 1.7 and 2.6 times the measured."}, "notes": ["BoltzTraP2 interpolated the bands from 243 irreducible k-points. The sums over the Fermi surface are at 300 K, without spin–orbit coupling. The plasma frequency is Drude's, unscreened. All electrons are taken to have one mean free path λ, which isn't calculated. Correlations that make electrons heavier are left out."], "values": {"plasma_frequency_eV": 3.67, "rms_fermi_velocity_1e5_m_per_s": 4.57, "resistivity_times_mean_free_path_1e-16_ohm_m2": 17.8, "lowest_plasma_frequency_eV": 2.09, "highest_plasma_frequency_eV": 4.24, "resistivity_times_mean_free_path_along_best_axis_1e-16_ohm_m2": 13.5, "resistivity_times_mean_free_path_along_worst_axis_1e-16_ohm_m2": 48.6}, "structure": {"cell": {"a": 4.497, "c": 10.844}, "sites": [["La", "2g", 0, 0.5, 0.2507], ["Rh", "1a", 0, 0, 0], ["Ir", "1b", 0.5, 0.5, 0], ["Ir", "2g", 0, 0.5, 0.6328], ["Sn", "1c", 0.5, 0.5, 0.5], ["Sn", "1d", 0, 0, 0.5], ["Sn", "2g", 0, 0.5, 0.8723]], "relaxed_in": "r²SCAN", "starting_structure": "a calculated one from the Alexandria database"}, "ground_state": {"method": "r²SCAN", "program": "dft", "energy_above_hull_meV_per_atom": 0, "magnetic_order": "none"}, "notes_on_the_results": {"notes": ["The plasma frequency is 4.24 eV in the ab plane and 2.09 along c, with a root mean square of 3.67. On their own k-mesh, these sums have 0.54 states per eV and atom at the Fermi level.", "The resistivity times λ is 13.5 × 10⁻¹⁶ Ω m² in the ab plane and 48.6 along c, with a harmonic mean of 17.8."]}, "run_times": {"this_property": ["r²SCAN single point with band energies (10 atoms, 196 k-points, bands at 50 k-points): 25 s on 4 vCPUs (AMD EPYC).", "r²SCAN single point with band energies, 4 runs (10 atoms, 196 k-points): from 13 s (bands at 105 k-points) to 40 s (bands at 320 k-points) on 16 vCPUs (AMD EPYC), summing to 1.8 min.", "BoltzTraP2, band interpolation and Boltzmann transport, 3 runs (10 atoms, 8 bands): from 5 s (50 irreducible k-points) to 5 s (243 irreducible k-points) on 4 vCPUs (AMD EPYC), summing to 15 s.", "Together these used 31 vCPU-minutes."]}}